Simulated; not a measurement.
{"formula": "Y2TeO6", "space_group": "P2_1/c", "property": "band gap", "method": {"name": "HSE06, without phonons or spin–orbit coupling, but for the values that name the coupling", "program": "dft", "known_error": "In our tests on crystals other than halides to which it gave 4 to 6 eV, HSE06 missed 14 measured band gaps by 0.4 eV on average, nearly always too narrow, and 28 edges of absorption by as much, either way."}, "notes": ["The change that spin–orbit coupling makes to the gap is from HSE06 made self-consistent with it.", "Coordinates of k are in the reciprocal axes of the conventional cell."], "values": {"band_gap_eV": 5.46, "gap_type": "direct", "valence_top_at": "Γ", "conduction_bottom_at": "Γ", "least_direct_gap_eV": 5.46, "band_gap_with_spin_orbit_eV": 5.47, "least_direct_gap_with_spin_orbit_eV": 5.47}, "structure": {"cell": {"a": 5.454, "b": 5.719, "c": 9.255, "beta": 119.73}, "sites": [["Y", "4e", 0.3061, 0.0703, 0.7651], ["Te", "2a", 0, 0, 0], ["O", "4e", 0.0414, 0.1002, 0.2071], ["O", "4e", 0.2566, 0.7402, 0.1083], ["O", "4e", 0.3293, 0.1784, 0.0471]], "relaxed_in": "r²SCAN", "starting_structure": "a calculated one from the Alexandria database"}, "ground_state": {"method": "r²SCAN", "program": "dft", "energy_above_hull_meV_per_atom": 67, "band_gap_eV": 4.32, "band_gap_with_spin_orbit_eV": 4.33, "magnetic_order": "none"}, "notes_on_the_results": {"notes": ["The valence bands are as high at a point near k = (0.26, 0, −0.32), to within 0.01 eV.", "The remaining notes are on the crystal's structure and ground state.", "The crystal lies 67 meV per atom above another structure of this formula, a measured one (COD 2213598) in space group P2_12_12_1."]}, "run_times": {"this_property": ["HSE06 single point with band energies, 2 runs (18 atoms): 12 s (18 k-points, bands at 1 k-point) and 15 s (24 k-points, bands at 7 k-points) on 16 vCPUs (AMD EPYC).", "HSE06+SOC single point with band energies (18 atoms, 18 k-points, bands at 1 k-point): 70 s on 16 vCPUs (AMD EPYC).", "Together these used 26 vCPU-minutes."]}}